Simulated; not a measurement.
{"formula": "Tl2TeBr6", "space_group": "P4/mnc", "property": "an insulator's quasiparticle gap, with spin–orbit coupling", "method": {"name": "G₀W₀ with spin–orbit coupling, starting from the crystal as relaxed in r²SCAN+rVV10", "program": "dft", "run_in": "G₀W₀ with spin–orbit coupling", "as_run": ["G₀W₀ from r²SCAN, by the DFT code, on the structure that r²SCAN+rVV10 relaxed in the DFT code, with the screening's full dependence on frequency and without phonons. Each band edge is then moved as spin–orbit coupling moves it in r²SCAN."], "by_quantity": ["band gap, least direct gap: G₀W₀ from r²SCAN, plus r²SCAN's shift by spin–orbit coupling"], "in_general": "One step of many-body perturbation theory corrects the band edges, usually r²SCAN's. With elements beyond Ni, each then moves as spin–orbit coupling moves it in r²SCAN. Excitons and phonons are left out. On 23 heavy-atom crystals it missed measured gaps by 0.2 eV on average and 0.9 at worst, mostly too wide. Beyond those, CsF's was 0.8 too narrow. Copper's filled d levels make gaps about 1 eV too narrow, probably partly because our basis is incomplete. The DFT code calculates the quasiparticle levels, and r²SCAN's with and without the coupling. Our own scripts extrapolate the first in plane waves and k-points, interpolate them onto the crystal's denser bands, and add the coupling's effect.", "caveats": ["No parameter was fitted to measurement, but r²SCAN is G₀W₀'s usual start here because it came nearest to measured gaps in tests, which may have included this crystal."]}, "notes": ["G₀W₀ from r²SCAN, by the DFT code, on the structure that r²SCAN+rVV10 relaxed in the DFT code, with the screening's full dependence on frequency and without phonons. Each band edge is then moved as spin–orbit coupling moves it in r²SCAN."], "values": {"band_gap_by_G₀W₀_plus_r²SCAN's_shift_by_spin–orbit_coupling_in_eV": 3.07, "least_direct_gap_by_G₀W₀_plus_r²SCAN's_shift_by_spin–orbit_coupling_in_eV": 3.26, "excess_of_the_least_direct_gap_over_the_band_gap_by_G₀W₀_plus_r²SCAN's_shift_by_spin–orbit_coupling_in_eV": 0.19}, "structure": {"cell": {"a": 7.28, "c": 10.987}, "sites": [["Tl", "4d", 0, 0.5, 0.25], ["Te", "2a", 0, 0, 0], ["Br", "4e", 0, 0, 0.2476], ["Br", "8h", 0.2052, 0.3097, 0]], "relaxed_in": "r²SCAN+rVV10", "starting_structure": "a measured one from the Crystallography Open Database"}, "notes_on_the_results": {"notes": ["Band gap in G₀W₀, with spin–orbit coupling: 3.07 eV, indirect, from M to R. The least direct gap is 3.26 eV, at R. Without the coupling the band gap is 3.24 eV. The steps and the error that follow are of that gap.", "In r²SCAN without rVV10, G₀W₀'s two edge states lie 2.23 eV apart. With bare exact exchange in place of r²SCAN's exchange and correlation they would lie 7.6 eV apart, so screening takes back 4.3 eV. The quasiparticles' weights Z are 0.77 at the top and 0.78 at the bottom.", "Convergence: 8 k-points, with the screening and the empty bands cut off at 100 eV, give an unconverged 3.14 eV. Extrapolating the mesh, from 4 and 8 points, changes that by +0.01 eV. Extrapolating the basis, by runs with harder PAW files and cutoffs of up to 260 eV on a coarser mesh, and by a remainder that is fitted to higher cutoffs in small cells, changes it by +0.08 eV. The numerical error is about ±0.06 eV, mostly from the basis."], "on_the_method": {"caveats": ["The numerical error is about ±0.06 eV, mostly from the basis."], "uncertainty_of_the_calculation": {"band gap": "0.06 eV"}}}, "run_times": {"this_calculation": ["G₀W₀@r²SCAN quasiparticle energies with their ground state, 3 runs (18 atoms): from 94 s (2 k-points, 1,406 bands, 100 eV screening cutoff) to 3.4 min (2 k-points, 1,583 bands, 105 eV screening cutoff) on 4 vCPUs (Intel Xeon), summing to 7.4 min.", "G₀W₀@r²SCAN quasiparticle energies with their ground state, 2 runs (18 atoms): 62 s (8 k-points, 1,406 bands, 100 eV screening cutoff) and 68 s (2 k-points, 2,962 bands, 165 eV screening cutoff) on 16 vCPUs (Intel Xeon).", "G₀W₀@r²SCAN quasiparticle energies with their ground state (18 atoms, 2 k-points, 5,703 bands, 260 eV screening cutoff): 2.9 min on 60 vCPUs (AMD EPYC).", "r²SCAN+rVV10 single point with band energies (18 atoms, 36 k-points, bands at 1 k-point): 25 s on 4 vCPUs (Intel Xeon).", "r²SCAN single point, 2 runs (18 atoms): 21 s (64 k-points) and 40 s (36 k-points) on 4 vCPUs (Intel Xeon).", "r²SCAN single point with band energies, 2 runs (18 atoms, 36 k-points): 9 s (bands at 20 k-points) and 16 s (bands at 29 k-points) on 16 vCPUs.", "r²SCAN single point with band energies, 3 runs (18 atoms, 36 k-points, bands at 10 k-points): 17 to 19 s each on 4 vCPUs (Intel Xeon), summing to 54 s.", "r²SCAN+SOC single point with band energies (18 atoms, 36 k-points, with a search for the band edges over many further k-points): 23 s on 16 vCPUs (Intel Xeon).", "Together these used 4.4 vCPU-hours."]}}